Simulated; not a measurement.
{"formula": "RbCd2Cl5", "space_group": "Cmcm", "property": "spin–orbit splittings at the band edges", "method": {"name": "r²SCAN with spin–orbit coupling", "program": "dft", "known_error": "In our tests on 11 semiconductors with no atom heavier than tellurium, r²SCAN's split-off energies were typically 5% under the measured ones (in Carrier and Wei, arXiv:cond-mat/0403409), while its gaps are usually too narrow, and its spin splittings have had only one test against measurement (Sakano et al., arXiv:1205.3005)."}, "notes": ["The bands, and so the gap, were made self-consistent with spin–orbit coupling, with no atom moved.", "The crystal has an inversion, which with time reversal keeps every level twofold, so no band's spins are split.", "Coordinates of k are in the reciprocal axes of the conventional cell.", "The remaining notes are on the crystal's structure and ground state.", "The gap of a halide in r²SCAN+rVV10 is typically 25 to 35% too narrow, by our tests."], "values": {"r²SCAN_gap_without_the_coupling_eV": 3.49, "r²SCAN_gap_with_the_coupling_eV": 3.49, "valence_top_at": "zone-boundary point k = (0, 1, 0)", "conduction_bottom_at": "Γ", "valence_spin_splitting_meV": 0, "valence_spin_splitting_coefficient_α_eV_Å": 0, "conduction_spin_splitting_meV": 0, "conduction_spin_splitting_coefficient_α_eV_Å": 0}, "structure": {"cell": {"a": 5.438, "b": 11.889, "c": 13.048}, "sites": [["Rb", "4c", 0, 0.0031, 0.25], ["Cd", "8f", 0, 0.352, 0.0585], ["Cl", "4c", 0, 0.2824, 0.25], ["Cl", "8f", 0, 0.1577, 0.5341], ["Cl", "8f", 0, 0.4446, 0.6219]], "relaxed_in": "r²SCAN+rVV10", "starting_structure": "a calculated one from the Alexandria database"}, "ground_state": {"method": "r²SCAN+rVV10", "program": "dft", "energy_above_hull_meV_per_atom": 31, "magnetic_order": "none"}, "notes_on_the_results": {"notes": ["Without the coupling, neither edge is a threefold level that lies clear of the other bands, so no split-off energy is given."]}, "run_times": {"this_property": ["r²SCAN single point, 2 runs (16 atoms): 8 s (24 k-points) and 27 s (120 k-points) on 4 vCPUs.", "r²SCAN single point with band energies (16 atoms, 24 k-points, bands at 50 k-points): 24 s on 16 vCPUs (Intel Xeon).", "r²SCAN single point with band energies (16 atoms, 24 k-points, bands at 21 k-points): 30 s on 4 vCPUs (Intel Xeon).", "r²SCAN+SOC single point with band energies (16 atoms, 24 k-points, with a search for the band edges over many further k-points): 20 s on 16 vCPUs (AMD EPYC).", "Together these used 16 vCPU-minutes."]}}